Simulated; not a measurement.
{"formula": "Lu6Ni2Sn", "space_group": "Immm", "property": "Mössbauer parameters", "of": {"nucleus": "119Sn"}, "method": {"name": "r²SCAN", "program": "dft", "known_error": "In our tests its isomer shifts missed 27 measured ones by 0.12 mm/s on average, and its splittings were typically a quarter off, and too large for tin(II)."}, "notes": ["The parameters are for atoms at rest. Velocities are for the γ ray of 23.87 keV. The splitting has the sign of eQVzz, for the excited level's tabulated quadrupole moment Q of −132 mb (Stone, IAEA, INDC(NDS)-0833, 2021). A site's number counts its element's sites in the structure's order.", "The isomer shift is against CaSnO₃ or SnO₂, from the density at the nucleus by a straight line that is fitted to the measured shifts of 27 sites. How well it ranks similar crystals hasn't been tested.", "Spin–orbit coupling is left out, which can move the gradients at and beside Lu and Sn. In our tests it moved some heavy elements' by next to nothing, and Bi's in Bi₂Se₃ by over half."], "structure": {"cell": {"a": 9.13, "b": 9.361, "c": 9.823}, "sites": [["Lu", "8l", 0, 0.2911, 0.2323], ["Lu", "8m", 0.194, 0, 0.1748], ["Lu", "8n", 0.2921, 0.3169, 0], ["Ni", "4g", 0, 0.1456, 0], ["Ni", "4i", 0, 0, 0.3754], ["Sn", "2b", 0, 0.5, 0.5], ["Sn", "2d", 0.5, 0, 0.5]], "relaxed_in": "r²SCAN", "starting_structure": "a measured one from the Crystallography Open Database"}, "values": {"sites": {"Sn1": {"isomer_shift_mm_per_s": 1.61, "quadrupole_splitting_mm_per_s": -0.41, "Vzz_1e21_V_per_m2": 4.88, "asymmetry": 0.23, "Vzz_axis": "along b"}, "Sn2": {"isomer_shift_mm_per_s": 1.88, "quadrupole_splitting_mm_per_s": -0.53, "Vzz_1e21_V_per_m2": 6.36, "asymmetry": 0.15, "Vzz_axis": "along b (towards a neighbouring Ni)"}}, "mean_isomer_shift_mm_per_s": 1.75}, "ground_state": {"method": "r²SCAN", "program": "dft", "energy_above_hull_meV_per_atom": 21, "magnetic_order": "none"}, "notes_on_the_results": {"notes": ["By Löwdin's projections, Sn1's valence shell holds 1.28 s and 3.29 p electrons, of which the p orbital along the axis of Vzz holds 1.06 electrons, and the two across it 1.11 each on average; Sn2's valence shell holds 1.30 s and 3.14 p electrons, of which the p orbital along the axis of Vzz holds 1.00 electrons, and the two across it 1.07 each on average. These counts move charge from anions to cations, so they compare only between sites with like neighbours, and to about 0.03 electron. In our tests an imbalance of under 0.2 electron followed the gradient poorly. In a few test crystals an s electron was worth about +3.6 mm/s of shift, and a p electron −0.4."]}, "run_times": {"this_property": ["r²SCAN single point with electric field gradients, 2 runs (18 atoms): 50 s (6×6×6 k-mesh) and 1.9 min (500 k-points) on 16 vCPUs (Intel Xeon).", "r²SCAN single point (18 atoms, 6×6×6 k-mesh): 82 s on 16 vCPUs (Intel Xeon).", "Together these used 66 vCPU-minutes."]}}